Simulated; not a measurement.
{"formula": "BiNiPtO6", "space_group": "P4_2nm", "property": "Bader charges", "method": {"name": "r²SCAN+U (U = 2.4 eV on Ni), with Bader's analysis of the density", "program": "our DFT code", "known_error": "In our tests on over 100 crystals, our DFT code's and VASP's mean charges of an element differed by 0.01 e in the median, and by about 0.3 e at most, in perchlorates, where our DFT code's match a calculation with all the electrons."}, "notes": ["Sites are numbered by element in the order of the structure's list, and are given only where an element's atoms differ by 0.05 e or more.", "A Bader charge is not an oxidation state: in a salt it's usually smaller, and in an alloy it also counts how the atoms share the space.", "Our own script averages the atoms' charges, and gives any maximum of the density on a bond between two like atoms of a non-metal or metalloid to those atoms.", "The values leave out spin–orbit coupling.", "The remaining notes are on the crystal's structure and ground state.", "In our tests on oxides of divalent Mn or Ni, the gap in r²SCAN with a U was mostly too narrow, by up to 1.8 eV.", "r²SCAN+U can choose the wrong magnetic order, or give one to a crystal that really has none."], "caution": "The crystal's structure or ground state is in some doubt; see the notes after the results.", "values": {"mean_charges_e": {"Bi": 2.56, "Ni": 1.44, "Pt": 1.89, "O": -0.98}, "charges_of_unlike_sites_e": {"O1": -1.01, "O2": -0.98, "O3": -0.96}, "mean_basin_volumes_Å3": {"Bi": 13.1, "Ni": 8.5, "Pt": 11.8, "O": 11.9}}, "structure": {"cell": {"a": 4.673, "c": 9.587}, "sites": [["Bi", "2a", 0, 0, 0], ["Ni", "2a", 0, 0, 0.3327], ["Pt", "2a", 0, 0, 0.6681], ["O", "4c", 0.182, 0.182, 0.5031], ["O", "4c", 0.195, 0.195, 0.8241], ["O", "4c", 0.2052, 0.2052, 0.1737]], "relaxed_in": "r²SCAN+U (U = 2.4 eV on Ni)", "starting_structure": "a calculated one from the Alexandria database"}, "ground_state": {"method": "r²SCAN+U", "program": "our DFT code", "energy_above_hull_meV_per_atom": 62, "magnetic_order": "antiferromagnetic"}, "notes_on_the_results": {"notes": ["The remaining notes are on the crystal's structure and ground state.", "The ground state's band edges weren't searched for again with spin–orbit coupling, so its gap with that may be too wide."]}, "run_times": {"this_property": ["Our DFT code, r²SCAN+U single point with Bader charges (36 atoms, 243 k-points, spin-polarised): 74 s on 16 vCPUs (AMD EPYC)."]}}